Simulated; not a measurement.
{"formula": "C2H3AgN3O4Re", "space_group": "P-1", "property": "spin–orbit splittings at the band edges", "method": {"name": "r²SCAN with spin–orbit coupling", "program": "dft", "known_error": "In our tests on 11 semiconductors with no atom heavier than tellurium, r²SCAN's split-off energies were typically 5% under the measured ones (in Carrier and Wei, arXiv:cond-mat/0403409), while its gaps are usually too narrow, and its spin splittings have had only one test against measurement (Sakano et al., arXiv:1205.3005)."}, "notes": ["The bands, and so the gap, were made self-consistent with spin–orbit coupling, with no atom moved.", "The crystal has an inversion, which with time reversal keeps every level twofold, so no band's spins are split.", "Coordinates of k are in the reciprocal axes of the conventional cell.", "The remaining notes are on the crystal's structure and ground state.", "r²SCAN+rVV10 puts Cu's and Ag's filled d levels too high, so such a compound's gap is typically 0.6 to 1.1 eV too narrow, and can close."], "structure": {"cell": {"a": 6.206, "b": 7.517, "c": 14.206, "alpha": 89.05, "beta": 81.73, "gamma": 89.19}, "sites": [["Ag", "2i", 0.2144, 0.1992, 0.2274], ["Ag", "2i", 0.2186, 0.6969, 0.2447], ["Re", "2i", 0.2576, 0.4838, 0.8095], ["Re", "2i", 0.3123, 1, 0.6676], ["C", "2i", 0.209, 0.2683, 0.4456], ["C", "2i", 0.2381, 0.7865, 0.0273], ["C", "2i", 0.2494, 0.0728, 0.0183], ["C", "2i", 0.2547, 0.5525, 0.448], ["O", "2i", 0.0163, 0.5678, 0.8711], ["O", "2i", 0.1061, 0.1514, 0.6531], ["O", "2i", 0.2523, 0.8783, 0.7736], ["O", "2i", 0.2694, 0.5164, 0.6881], ["O", "2i", 0.2672, 0.2572, 0.8324], ["O", "2i", 0.3314, 0.858, 0.5732], ["O", "2i", 0.4399, 0.8948, 0.3388], ["O", "2i", 0.4772, 0.5774, 0.8528], ["N", "2i", 0.2039, 0.3306, 0.3591], ["N", "2i", 0.2321, 0.8452, 0.1141], ["N", "2i", 0.2321, 0.5111, 0.3607], ["N", "2i", 0.239, 0.0273, 0.1084], ["N", "2i", 0.2407, 0.4039, 0.503], ["N", "2i", 0.2494, 0.9255, 0.9654], ["H", "2i", 0.1933, 0.1303, 0.467], ["H", "2i", 0.2333, 0.6486, 0.0086], ["H", "2i", 0.2557, 0.919, 0.8922], ["H", "2i", 0.2433, 0.4013, 0.5751], ["H", "2i", 0.2562, 0.2065, 0.9898], ["H", "2i", 0.2797, 0.6841, 0.4734]], "relaxed_in": "r²SCAN+rVV10", "starting_structure": "a measured one from the Crystallography Open Database"}, "values": {"r²SCAN_gap_without_the_coupling_eV": 2.93, "r²SCAN_gap_with_the_coupling_eV": 2.89, "valence_top_at": "zone-boundary point k = (0.5, 0, 0.5)", "conduction_bottom_at": "zone-boundary point k = (0, 0.5, 0)", "valence_spin_splitting_meV": 0, "valence_spin_splitting_coefficient_α_eV_Å": 0, "conduction_spin_splitting_meV": 0, "conduction_spin_splitting_coefficient_α_eV_Å": 0}, "ground_state": {"method": "r²SCAN+rVV10", "program": "dft", "energy_above_hull_meV_per_atom": 184, "magnetic_order": "none"}, "notes_on_the_results": {"notes": ["Without the coupling, neither edge is a threefold level that lies clear of the other bands, so no split-off energy is given."]}, "run_times": {"this_property": ["r²SCAN single point, 2 runs (56 atoms): 11 s (18 k-points) and 28 s (60 k-points) on 16 vCPUs (AMD EPYC).", "r²SCAN single point with band energies, 2 runs (56 atoms, 18 k-points): 21 s (bands at 36 k-points) and 48 s (bands at 72 k-points) on 16 vCPUs (AMD EPYC).", "r²SCAN+SOC single point with band energies (56 atoms, 18 k-points, with a search for the band edges over many further k-points): 64 s on 16 vCPUs (AMD EPYC).", "Together these used 46 vCPU-minutes."]}}